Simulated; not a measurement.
{"formula": "AlTiTaO6", "space_group": "P-31c", "property": "refractive index and optical absorption", "method": {"name": "r²SCAN by independent particles, moved to HSE06's gap, without excitons, local fields, phonons or spin–orbit coupling", "program": "dft", "known_error": "In our tests on 54 crystals with direct gaps over 1.2 eV, it missed the refractive index measured below the gap by 3% on average, while Abbe numbers were about a quarter too high, and absorption near the edge was often only half the measured."}, "notes": ["The onsets share the error of HSE06's gap. In our tests on 25 oxides of early transition metals to which it gave 2 to 4 eV, HSE06 missed the measured gap, mostly an edge of absorption, by 0.4 eV on average, and was usually too wide.", "The remaining notes are on the crystal's structure and ground state.", "The gap in r²SCAN is typically 20 to 30% too narrow, by our tests."], "structure": {"cell": {"a": 4.872, "c": 8.792}, "sites": [["Al", "2c", "1/3", "2/3", 0.25], ["Ti", "2d", "2/3", "1/3", 0.25], ["Ta", "2b", 0, 0, 0], ["O", "12i", 0.008, 0.3393, 0.1312]], "relaxed_in": "r²SCAN", "starting_structure": "a calculated one from the Alexandria database"}, "values": {"refractive_index_at_long_wavelengths": 2.22, "electronic_permittivity": 4.94, "refractive_index_at_589_nm": 2.3, "refractive_index_at_589_nm_by_polarisation": {"across c": 2.29, "along c": 2.31}, "birefringence_at_long_wavelengths": 0.001, "birefringence_at_589_nm": 0.013, "abbe_number": 23, "onset_of_direct_absorption_at_1_per_μm_eV": 4.31, "onset_above_band_gap_eV": 0.33, "onset_of_direct_absorption_at_10_per_μm_eV": 4.5, "direct_absorption_at_589_nm_per_μm": 0, "efficiency_of_an_ideal_solar_cell_0.5_μm_thick_by_direct_absorption_percent": 0.0}, "ground_state": {"method": "r²SCAN", "program": "dft", "energy_above_hull_meV_per_atom": 52, "magnetic_order": "none"}, "notes_on_the_results": {"notes": ["Every transition is moved up by 1.19 eV, which makes the least direct gap 4.26 eV, as in HSE06. The band gap in HSE06 is 3.98 eV, and without phonons nothing is absorbed between the two.", "The transition across r²SCAN's least direct gap, at Γ, is weak: its Kane energy 2|p|²/m is 0.68 eV, as a mean over polarisations (0.00 across c and 2.0 along c). The first transition at that point whose mean Kane energy is 1 eV or more lies 0.27 eV higher.", "Some polarisation reaches 1 per μm at 4.27 eV, and at 4.42 eV all of them do, a spread of 0.15 eV. By axis, it is first reached at 4.42 eV across c and 4.27 eV along c.", "Up to 11 eV, the mean ε₂, smoothed by 0.1 eV, has peaks of 5.9 at 5.2 eV, 8.1 at 6.8 eV and 4.2 at 9.4 eV.", "The remaining notes are on the crystal's structure and ground state.", "Another structure of this formula, one from the Materials Project in space group P4_2nm, lies 27 meV per atom below the crystal."]}, "run_times": {"this_property": ["HSE06 single point with band energies (18 atoms, 75 k-points, bands at 3 k-points): 25 s on 16 vCPUs (AMD EPYC).", "r²SCAN single point with independent-particle optics (18 atoms, 144 k-points, 129 bands, k·p interpolation between the k-points): 59 s on 4 vCPUs (AMD EPYC).", "r²SCAN single point with independent-particle optics (18 atoms, 144 k-points, 1 k-point for the optics, 46 empty bands): 15 s on 4 vCPUs (AMD EPYC).", "Together these used 12 vCPU-minutes."]}}